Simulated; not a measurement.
{"formula": "Na2Li3CuO4", "space_group": "C2/m", "property": "spin–orbit splittings at the band edges", "method": {"name": "r²SCAN with spin–orbit coupling", "program": "dft", "known_error": "In our tests on 11 semiconductors with no atom heavier than tellurium, r²SCAN's split-off energies were typically 5% under the measured ones (in Carrier and Wei, arXiv:cond-mat/0403409), while its gaps are usually too narrow, and its spin splittings have had only one test against measurement (Sakano et al., arXiv:1205.3005)."}, "notes": ["The bands, and so the gap, were made self-consistent with spin–orbit coupling, with no atom moved.", "The crystal has an inversion, which with time reversal keeps every level twofold, so no band's spins are split.", "Coordinates of k are in the reciprocal axes of the conventional cell.", "The remaining notes are on the crystal's structure and ground state.", "In our tests on oxides and fluorides of Cu or Ag that is beyond divalent, the gap in r²SCAN was typically 45 to 65% narrower than HSE06's, which may itself be too wide."], "structure": {"cell": {"a": 4.805, "b": 9.488, "c": 5.108, "beta": 110.53}, "sites": [["Na", "4g", 0, 0.3146, 0], ["Li", "2a", 0, 0, 0], ["Li", "4h", 0, 0.2135, 0.5], ["Cu", "2d", 0, 0.5, 0.5], ["O", "8j", 0.2429, 0.1361, 0.2884]], "relaxed_in": "r²SCAN", "starting_structure": "a calculated one, made by putting other elements into a structure from the Materials Project or the Crystallography Open Database and relaxing it with the learned potential PET-OMat"}, "values": {"r²SCAN_gap_without_the_coupling_eV": 1.35, "r²SCAN_gap_with_the_coupling_eV": 1.35, "valence_top_at": "near k = (0.11, 1, −0.09)", "conduction_bottom_at": "zone-boundary point k = (0, 1, 0.5)", "valence_spin_splitting_meV": 0, "valence_spin_splitting_coefficient_α_eV_Å": 0, "conduction_spin_splitting_meV": 0, "conduction_spin_splitting_coefficient_α_eV_Å": 0}, "ground_state": {"method": "r²SCAN", "program": "dft", "energy_above_hull_meV_per_atom": 43, "magnetic_order": "none"}, "notes_on_the_results": {"notes": ["Without the coupling, neither edge is a threefold level that lies clear of the other bands, so no split-off energy is given."]}, "run_times": {"this_property": ["r²SCAN+SOC single point with band energies (10 atoms, 80 k-points, with a search for the band edges over many further k-points): 6 s on 16 vCPUs (Intel Xeon)."]}}